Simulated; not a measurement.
{"formula": "Mg2FeSbO6", "space_group": "R3", "property": "Mössbauer parameters", "of": {"nucleus": "121Sb"}, "method": {"name": "r²SCAN", "program": "dft", "known_error": "In our tests its isomer shifts missed 16 measured ones by 0.5 mm/s on average, and its quadrupole couplings missed 83 measured ones of various elements, three of them Sb's, by 10% in the median."}, "notes": ["Those differ slightly, which adds to the error of any difference between the runs, and can by itself fail a check.", "The parameters are for atoms at rest. Velocities are for the γ ray of 37.13 keV. They are calculated without the U, on the structure and in the magnetic order that r²SCAN+U gave. The coupling is eQVzz, for the ground level's tabulated quadrupole moment Q of −543 mb (Stone, IAEA, INDC(NDS)-0833, 2021).", "The hyperfine field rests on the calculated magnetic order, leaves out its orbital and dipolar parts, and isn't given as a value. At Sb in Pd₂MnSb it was 15% too large (Phys. Rev. C 13, OSTI 7362589).", "The isomer shift is against InSb, from the density at the nucleus by a straight line that is fitted to the measured shifts of 16 sites. In our tests that line put InSb itself at +0.47 mm/s, and not at zero. How well it ranks similar crystals hasn't been tested.", "Spin–orbit coupling is left out, which can move the gradients at and beside Sb. In our tests it moved some heavy elements' by next to nothing, and Bi's in Bi₂Se₃ by over half.", "The gradients are those of the magnetic state, whose order, uneven filling of the orbitals or slight distortion can give a site a gradient or an asymmetry that the structure's symmetry forbids.", "The remaining notes are on the crystal's structure and ground state.", "In our tests on oxides, the gap in r²SCAN with a U missed measured ones by 0.5 eV on average, and was about as often too wide as too narrow.", "r²SCAN+U can choose the wrong magnetic order, or give one to a crystal that really has none."], "structure": {"cell": {"a": 5.149, "c": 13.811}, "sites": [["Mg", "3a", 0, 0, 0], ["Mg", "3a", 0, 0, 0.4955], ["Fe", "3a", 0, 0, 0.2104], ["Sb", "3a", 0, 0, 0.7038], ["O", "9b", 0.0385, 0.3514, 0.7719], ["O", "9b", 0.042, 0.6813, 0.2741]], "relaxed_in": "r²SCAN+U (U = 2.5 eV on Fe)", "starting_structure": "a calculated one from the Alexandria database"}, "values": {"sites": {"Sb": {"isomer_shift_mm_per_s": 7.82, "quadrupole_coupling_mm_per_s": -0.73, "Vzz_1e21_V_per_m2": 1.66, "asymmetry": 0.01, "Vzz_axis": "along c", "contact_hyperfine_field_T": null}}}, "ground_state": {"method": "r²SCAN+U", "program": "dft", "energy_above_hull_meV_per_atom": 16, "magnetic_order": "antiferromagnetic"}, "notes_on_the_results": {"notes": ["At Sb the calculation gives a contact hyperfine field of size 6.9 T.", "By Löwdin's projections, Sb's valence shell holds 1.01 s and 1.83 p electrons, of which the p orbital along the axis of Vzz holds 0.61 electrons, and the two across it 0.61 each on average. These counts move charge from anions to cations, so they compare only between sites with like neighbours, and to about 0.03 electron. In our tests an imbalance of under 0.2 electron followed the gradient poorly. In a few test crystals an s electron was worth about −19 mm/s of shift, and a p electron +1."]}, "run_times": {"this_property": ["r²SCAN single point, 2 runs (20 atoms, spin-polarised): 11 s (54 k-points) and 46 s (192 k-points) on 16 vCPUs.", "r²SCAN single point with electric field gradients (20 atoms, 192 k-points, spin-polarised): 39 s on 16 vCPUs (AMD EPYC).", "r²SCAN single point (20 atoms, 192 k-points, spin-polarised): 41 s on 16 vCPUs (AMD EPYC).", "Together these used 37 vCPU-minutes."]}}